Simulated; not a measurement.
{"formula": "Cs3KAg2H6", "space_group": "P-3m1", "property": "Bader charges", "method": {"name": "r²SCAN+rVV10, with Bader's analysis of the density", "program": "our DFT code", "known_error": "In our tests on over 100 crystals, our DFT code's and VASP's mean charges of an element differed by 0.01 e in the median, and by about 0.3 e at most, in perchlorates, where our DFT code's match a calculation with all the electrons."}, "notes": ["A Bader charge is not an oxidation state: in a salt it's usually smaller, and in an alloy it also counts how the atoms share the space.", "Our own script averages the atoms' charges, and gives any maximum of the density on a bond between two like atoms of a non-metal or metalloid to those atoms.", "The remaining notes are on the crystal's structure and ground state.", "The gap in r²SCAN+rVV10 is typically 20 to 30% too narrow, by our tests."], "structure": {"cell": {"a": 6.695, "c": 7.516}, "sites": [["Cs", "1a", 0, 0, 0], ["Cs", "2d", "1/3", "2/3", 0.2759], ["K", "1b", 0, 0, 0.5], ["Ag", "2d", "1/3", "2/3", 0.7287], ["H", "6i", 0.1809, 0.8191, 0.7227]], "relaxed_in": "r²SCAN+rVV10", "starting_structure": "a calculated one from the Alexandria database"}, "values": {"mean_charges_e": {"Cs": 0.77, "K": 0.79, "Ag": -0.03, "H": -0.51}, "mean_basin_volumes_Å3": {"Cs": 41.1, "K": 22.2, "Ag": 32.6, "H": 13.5}}, "ground_state": {"method": "r²SCAN+rVV10", "program": "our DFT code", "energy_above_hull_meV_per_atom": 21, "magnetic_order": "none"}, "run_times": {"this_property": ["Our DFT code, r²SCAN+rVV10 single point with Bader charges (12 atoms, 144 k-points): 18 s on 4 vCPUs (Intel Xeon)."]}}